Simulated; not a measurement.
{"formula": "Cs3Cr2Br9", "space_group": "P6_3/mmc", "property": "magnetic ordering temperature, exchange couplings and magnons", "method": {"name": "r²SCAN+U+rVV10 (U = 1 eV on Cr) fit to collinear orders' energies, with a classical Monte Carlo", "program": "The DFT code and UppASD 6.0.2", "known_error": "On oxides and fluorides with a U it was mostly too low, and came within a quarter of the measured ordering temperature for 7 of 9 in our first test but only 1 of 11 in a second, where it gave 0.1 to 2 times the measured one, and it was far too high for a ferromagnetic iodide."}, "notes": ["These values belong to the calculated collinear order, which may well not be the real one, and another order would have others.", "The couplings are from the energies of collinear orders, with the relaxed crystal held. 8 runs were made, in cells of up to 56 atoms. The k-meshes have 6 to 18 points.", "The Curie–Weiss temperature is much rougher than an ordering temperature, and can have the wrong sign where couplings compete.", "A coupling's neighbours are the number of such pairs that an atom of its first site has, on average.", "With the same couplings, quantum spins S would have mean-field and Curie–Weiss temperatures (S + 1)/S times as large as these classical ones.", "With a U the couplings and magnons may still be too strong. Classical spins order too low, which can hide that in the temperature.", "The remaining notes are on the crystal's structure and ground state.", "In our tests on five chlorides and bromides, the gap in r²SCAN with a U was up to 1.5 eV too narrow.", "r²SCAN+U+rVV10 can choose the wrong magnetic order, or give one to a crystal that really has none."], "caution": "Some of these results are doubtful; see the notes after them.", "structure": {"cell": {"a": 7.481, "c": 18.653}, "sites": [["Cs", "2b", 0, 0, 0.25], ["Cs", "4f", "1/3", "2/3", 0.076], ["Cr", "4f", "1/3", "2/3", 0.6605], ["Br", "6h", 0.5124, 0.0248, 0.25], ["Br", "12k", 0.174, 0.348, 0.5895]], "relaxed_in": "r²SCAN+U+rVV10 (U = 1 eV on Cr)", "starting_structure": "a measured one from the Crystallography Open Database"}, "values": {"neel_temperature_K": null, "mean_field_temperature_K": null, "curie_weiss_temperature_K": -3.8, "model_keeps_the_order": null, "magnon_bandwidth_meV": null, "mean_spins_with_what_they_induce_μB": {"Cr": 3.0}, "chief_couplings": [{"pair": "Cr–Cr", "distance_Å": 3.34, "neighbours": 1, "spins": "parallel", "J_meV": 1.77}, {"pair": "Cr–Cr", "distance_Å": 7.38, "neighbours": 3, "spins": "67% opposed", "J_meV": -0.32}, {"pair": "Cr–Cr", "distance_Å": 7.48, "neighbours": 6, "spins": "67% opposed", "J_meV": -0.3}]}, "measured": ["Measurements find no magnetic order, at 50 to 100 mK, by elastic and inelastic neutron scattering, on a single crystal (with a singlet ground state of Cr dimers; Grenier et al., arXiv:cond-mat/0403215, 2004)."], "ground_state": {"method": "r²SCAN+U+rVV10", "program": "dft", "energy_above_hull_meV_per_atom": 0, "magnetic_order": "antiferromagnetic"}, "notes_on_the_results": {"notes": ["They are fitted to E = −Σ J e·e over pairs of unit vectors, so a positive J favours parallel spins. There are 3 couplings, out to 7.5 Å, which take in those of longer bonds. The fit misses the energies by 0.02 meV per spin, where those energies span 3.6 meV per spin.", "All of one atom's couplings add up to: Cr +2.69 meV. In such a sum each counts as positive where it favours this order. In the model, parallel spins lie 1.8 meV per spin above this order, with the structure held.", "Cooled in UppASD, the model ends in a spiral or canted state, 0.03 meV per spin below this order. That gain is 2.4% of the cooled state's energy. In that state the Cr–Cr pairs at 7.48 Å that are parallel in this order have a mean cosine of −0.76, and the Cr–Cr pairs at 7.48 Å that are opposed in this order have a mean cosine of −0.30. The gain is under twice what the fit misses its own energies by, so it doesn't show which state is really lower.", "In a classical Monte Carlo (UppASD) the cooled state orders at 2.2 K, against 11 K in mean field. Since that state isn't the collinear order that was calculated, neither of its temperatures is given as a value. Many other orders have almost the same energy, and the order in which the simulated sample began may only be frozen in, so the Monte Carlo's figure is an upper bound."]}, "run_times": {"this_property": ["r²SCAN+U+rVV10 single point, 8 runs (spin-polarised): from 15 s (28 atoms, 18 k-points) to 41 s (56 atoms, 6 k-points) on 16 vCPUs (AMD EPYC), summing to 3.4 min.", "UppASD, classical Heisenberg Monte Carlo temperature scan with the model's ground state (8 spins and 40 couplings per cell, supercells of some thousands of spins): 36 s on 16 vCPUs (Intel Xeon).", "Together these used 63 vCPU-minutes."]}}